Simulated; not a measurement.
{"material": "amorphous SiO₂/largely crystalline HfO₂ with an oxide layer of 50% Sc and 50% Sr", "family": "dipole layers between amorphous silica and largely crystalline hafnia", "design": {"dopant": "Sr", "codopant": "Sc", "share": 50}, "added_cations_1e14_per_cm2": {"Sc": 3.63, "Sr": 3.63}, "method": "Learned potentials made this structure. NEP89 quenched the two films, and PET-MAD relaxed them, and then, with every mass set to 25 u, melted the middle of the stack at 5000 K, held it at 3200 K for 4.5 ps, cooled it to 1400 K in 9 ps and then to 100 K, and relaxed it. r²SCAN at 500 eV (PAW, Γ point, dipole correction) then relaxed it for up to 12 steps, towards 0.12 eV/Å. Atoms tagged 0 stayed where the potentials put them, and those tagged 2 moved as one body. The undoped stacks' and crystalline oxides' values were calculated beforehand in the DFT code, with the same PAW files. A threshold shift is the vacuum step of a blank, which is the same stack with a layer of HfO₂, less this stack's.", "check_against_measurements": "This method missed its check: for six elements, differences between mean shifts were 0.32 V off, where 0.25 was allowed and predicting no change gives 0.44. That supports a large change's direction, and not its size. The other quantities are unchecked. Measured with Sc alone, in other stacks: −0.05 V for a whole film of its oxide, with fixed charge taken out (Adachi et al., ECS Transactions 11(4), 157, 2007). Measured with Sr alone, in other stacks: the most negative of five caps of unknown dose (Kirsch et al., Applied Physics Letters, 2008), whose shifts were 0.25 to 0.6 V in size (Sivasubramani et al., VLSI Symposium 2007).", "limits": "There is no silicon channel, gate metal or fixed charge, and the layer was put at the interface by hand. The potentials have no explicit long-range electrostatics. PET-MAD's energies favour large dipoles more than r²SCAN's do, so it probably exaggerates differences between layers. The slab's free faces can set its gap. The melt's height is fixed by an assumed volume for each oxide, which the added thickness mostly repeats.", "note": "This is one small glass. Its step scatters from glass to glass by 0.6 to 1.2 V, depending on the layer, so only the mean of many is a prediction. A state's shares are as the DFT code divides it among the atoms, and another division would give other shares.", "zero_of_the_shifts": "The blank only adds HfO₂ to HfO₂, which should shift nothing, yet its vacuum step lies 0.26 ± 0.05 V from that of the stack with no layer, for an unknown cause. So the zero of these shifts is unsure by about that much, and those from the blank were mostly more negative than the measured ones.", "threshold_shift_of_all_cells_V": {"mean": -0.715, "standard_error": 0.079, "cells": 128, "mean_from_the_stack_with_no_layer": -0.45}, "r2SCAN": {"vacuum_step_hafnia_less_silica_eV": 0.697, "slab_gap_eV": 3.113, "highest_filled_state_shares": {"Si": 0.0, "O": 0.95, "Hf": 0.05, "Sc": 0.0, "Sr": 0.0}, "lowest_empty_state_shares": {"Si": 0.37, "O": 0.6, "Hf": 0.0, "Sc": 0.02, "Sr": 0.02}, "threshold_shift_V": -1.964, "largest_force_left_eV_per_angstrom": 0.099, "dopants": {"Sc": {"effective_coordination_number": 4.67, "oxygen_bond_angstrom": 2.082, "share_of_its_oxygens_on_Si": 0.76, "share_of_its_oxygens_on_Hf": 0.35}, "Sr": {"effective_coordination_number": 5.93, "oxygen_bond_angstrom": 2.55, "share_of_its_oxygens_on_Si": 0.71, "share_of_its_oxygens_on_Hf": 0.43}}, "Si_O_Si_bridges": 38, "oxygens_on_one_Si": 19, "O_O_bonds": 0}, "structure_from_the_learned_potentials": {"cell_angstrom": [10.5, 10.5, 29.0], "elements": "Si O Si O O O O O O Si O O Si O O O Si O O O Si O O O Si O O O O O Si O Si Si Si Si Si Si O O O O O Si Si O O O Si O O Si O Si Si O O Si O Si O O O O Si O O O O O Si O O O O Hf O O O O Hf O O Hf O Hf Hf O O O O O Hf O Hf O Hf O Hf Hf Hf O Hf O Hf O Hf O Hf O O Hf O O Hf O Hf O O O O O O Hf Hf Hf Hf O O O O Hf O O O O O O O O O Hf O O O Sc O Sc Sc Sr O O O O Sr Sr Sr O O O O Sc", "tags": "110101100111101110000000111110101111000111001001001010011001101110010001122221121222121211112112111212122211222112112211121112211222222211112212111111111111111111", "positions_angstrom": [[8.44, 2.956, 11.8], [8.08, 2.445, 13.306], [9.562, 9.841, 6.565], [2.98, 9.892, 12.926], [8.583, 8.67, 5.957], [10.028, 3.206, 11.718], [1.422, 1.319, 11.924], [3.155, 3.699, 8.12], [9.185, 4.072, 5.86], [4.311, 6.732, 10.76], [2.76, 10.193, 10.305], [0.641, 9.383, 11.664], [8.028, 8.465, 9.583], [2.905, 9.26, 7.852], [4.267, 8.028, 9.762], [5.766, 3.441, 9.945], [2.892, 8.852, 9.408], [1.441, 1.63, 7.556], [7.373, 2.01, 6.04], [2.531, 6.176, 7.57], [7.741, 3.559, 6.491], [5.068, 5.57, 7.85], [2.299, 7.861, 5.629], [6.284, 1.317, 8.311], [1.992, 10.321, 11.754], [1.381, 3.0, 9.891], [9.61, 8.503, 9.581], [5.804, 6.019, 10.918], [8.742, 7.578, 14.559], [8.574, 0.166, 7.582], [7.289, 8.195, 15.079], [7.752, 3.458, 8.147], [1.57, 4.491, 16.018], [6.925, 2.551, 9.232], [5.912, 4.406, 11.258], [7.382, 3.043, 14.717], [7.122, 0.737, 7.055], [2.515, 6.272, 5.952], [0.587, 4.054, 7.575], [2.043, 1.578, 17.793], [4.948, 4.012, 12.448], [3.477, 5.548, 9.986], [2.121, 0.061, 5.652], [1.067, 1.28, 5.987], [2.104, 1.677, 16.143], [4.037, 5.784, 5.475], [10.129, 0.573, 5.652], [1.626, 7.886, 9.786], [3.575, 5.255, 8.404], [0.416, 9.106, 7.076], [7.542, 4.349, 11.661], [7.108, 8.424, 6.656], [7.238, 7.275, 16.444], [5.492, 5.781, 6.289], [1.964, 9.177, 6.526], [7.267, 8.535, 10.909], [6.147, 7.647, 14.051], [1.657, 3.068, 8.292], [7.347, 8.009, 8.215], [1.137, 2.853, 11.502], [10.325, 6.886, 11.602], [6.373, 9.893, 6.496], [3.729, 7.098, 12.192], [2.056, 3.718, 12.521], [0.298, 8.109, 10.708], [0.985, 2.749, 5.278], [1.237, 5.369, 5.404], [7.906, 2.091, 10.489], [6.233, 7.219, 6.023], [6.572, 4.59, 5.963], [0.334, 4.105, 5.975], [1.732, 4.487, 17.639], [0.66, 9.565, 19.517], [2.306, 8.144, 21.902], [0.543, 3.21, 23.717], [4.055, 7.03, 22.189], [5.801, 5.624, 21.703], [3.9, 4.286, 19.519], [4.071, 1.461, 20.024], [7.56, 0.404, 23.654], [5.779, 0.213, 19.574], [4.051, 3.214, 23.715], [0.55, 0.401, 23.66], [4.049, 1.779, 22.19], [1.019, 2.907, 15.902], [0.555, 7.027, 22.195], [9.247, 5.32, 19.599], [7.547, 3.213, 23.713], [7.561, 4.159, 19.811], [7.61, 6.74, 19.995], [9.104, 9.163, 18.033], [3.957, 6.732, 20.166], [9.298, 4.363, 23.29], [1.399, 0.396, 15.465], [5.69, 5.112, 19.538], [2.294, 0.367, 21.705], [9.277, 0.072, 19.598], [4.018, 9.482, 20.041], [7.547, 2.736, 18.179], [2.297, 4.362, 23.29], [2.449, 0.32, 19.547], [5.799, 2.895, 21.895], [0.432, 7.98, 18.287], [4.048, 5.654, 23.656], [0.545, 1.777, 22.188], [4.062, 8.462, 23.717], [7.415, 8.011, 18.448], [0.445, 6.759, 20.02], [5.8, 4.364, 23.284], [7.555, 8.463, 23.715], [5.806, 8.147, 21.894], [4.071, 8.062, 18.667], [0.532, 4.216, 19.863], [9.298, 5.623, 21.709], [2.294, 5.426, 19.563], [9.427, 1.408, 18.072], [9.308, 9.615, 23.286], [9.309, 8.145, 21.902], [2.944, 4.648, 15.119], [6.141, 4.08, 17.75], [0.638, 8.444, 16.355], [0.56, 8.46, 23.722], [3.525, 1.959, 15.477], [2.428, 9.194, 15.863], [0.441, 2.848, 18.407], [7.551, 1.779, 22.184], [5.808, 9.612, 23.285], [7.51, 9.513, 19.898], [5.745, 9.164, 18.134], [5.803, 0.37, 21.703], [7.546, 5.656, 23.662], [7.555, 7.03, 22.189], [4.052, 0.404, 23.658], [2.296, 2.891, 21.905], [9.304, 0.37, 21.699], [2.292, 5.619, 21.707], [0.646, 1.556, 20.029], [7.846, 2.123, 15.973], [5.541, 6.641, 18.211], [6.051, 1.246, 17.794], [0.549, 5.652, 23.667], [2.307, 9.612, 23.291], [7.538, 1.528, 19.949], [9.297, 2.897, 21.897], [2.846, 9.546, 17.788], [5.662, 0.795, 15.874], [9.281, 3.978, 17.894], [9.024, 6.001, 15.941], [3.736, 3.237, 13.831], [5.391, 5.496, 15.994], [2.333, 7.006, 18.18], [5.766, 2.726, 14.669], [4.386, 9.83, 15.326], [3.0, 7.607, 14.8], [1.641, 6.168, 13.242], [9.456, 0.058, 15.952], [7.958, 6.734, 12.406], [9.329, 6.607, 17.934], [0.406, 5.44, 15.42], [7.727, 4.64, 14.963], [7.216, 9.788, 15.349], [4.294, 8.521, 13.648]]}, "structure_after_r2SCAN": {"cell_angstrom": [10.5, 10.5, 29.0], "elements": "Si O Si O O O O O O Si O O Si O O O Si O O O Si O O O Si O O O O O Si O Si Si Si Si Si Si O O O O O Si Si O O O Si O O Si O Si Si O O Si O Si O O O O Si O O O O O Si O O O O Hf O O O O Hf O O Hf O Hf Hf O O O O O Hf O Hf O Hf O Hf Hf Hf O Hf O Hf O Hf O Hf O O Hf O O Hf O Hf O O O O O O Hf Hf Hf Hf O O O O Hf O O O O O O O O O Hf O O O Sc O Sc Sc Sr O O O O Sr Sr Sr O O O O Sc", "tags": "110101100111101110000000111110101111000111001001001010011001101110010001122221121222121211112112111212122211222112112211121112211222222211112212111111111111111111", "positions_angstrom": [[8.452, 2.956, 11.674], [8.019, 2.477, 13.148], [9.562, 9.841, 6.565], [2.333, 9.442, 13.033], [8.583, 8.67, 5.957], [10.041, 3.151, 11.633], [1.468, 1.294, 11.96], [3.155, 3.699, 8.12], [9.185, 4.072, 5.86], [4.419, 6.769, 10.652], [2.837, 10.084, 10.474], [0.374, 9.542, 11.252], [8.076, 8.426, 9.551], [2.905, 9.26, 7.852], [4.346, 8.041, 9.628], [5.745, 3.437, 9.895], [2.946, 8.851, 9.418], [1.441, 1.63, 7.556], [7.373, 2.01, 6.04], [2.531, 6.176, 7.57], [7.741, 3.559, 6.491], [5.068, 5.57, 7.85], [2.299, 7.861, 5.629], [6.284, 1.317, 8.311], [1.773, 10.228, 11.744], [1.387, 2.921, 9.864], [9.629, 8.231, 9.357], [5.922, 6.084, 10.698], [8.767, 7.764, 14.311], [8.574, 0.166, 7.582], [7.312, 8.381, 14.765], [7.752, 3.458, 8.147], [1.461, 4.669, 15.707], [6.911, 2.546, 9.212], [5.97, 4.489, 11.129], [7.276, 3.219, 14.456], [7.122, 0.737, 7.055], [2.515, 6.272, 5.952], [0.587, 4.054, 7.575], [1.866, 1.8, 17.472], [4.978, 4.271, 12.33], [3.513, 5.579, 9.971], [2.121, 0.061, 5.652], [1.067, 1.28, 5.987], [1.97, 1.867, 15.837], [4.037, 5.784, 5.475], [10.129, 0.573, 5.652], [1.694, 7.864, 9.757], [3.575, 5.255, 8.404], [0.416, 9.106, 7.076], [7.609, 4.369, 11.451], [7.108, 8.424, 6.656], [7.158, 7.452, 16.103], [5.492, 5.781, 6.289], [1.964, 9.177, 6.526], [7.415, 8.644, 10.908], [6.205, 7.803, 13.711], [1.657, 3.068, 8.292], [7.347, 8.009, 8.215], [1.146, 2.815, 11.473], [10.4, 6.908, 11.53], [6.373, 9.893, 6.496], [3.849, 7.184, 12.062], [2.063, 3.76, 12.386], [0.284, 8.078, 10.544], [0.985, 2.749, 5.278], [1.237, 5.369, 5.404], [7.908, 2.045, 10.412], [6.233, 7.219, 6.023], [6.572, 4.59, 5.963], [0.334, 4.105, 5.975], [1.59, 4.684, 17.315], [0.532, 9.789, 19.096], [2.142, 8.346, 21.515], [0.379, 3.412, 23.33], [3.89, 7.232, 21.802], [5.636, 5.826, 21.316], [3.771, 4.52, 19.115], [3.91, 1.671, 19.637], [7.395, 0.605, 23.267], [5.617, 0.439, 19.193], [3.886, 3.416, 23.328], [0.385, 0.603, 23.273], [3.884, 1.981, 21.804], [0.903, 3.104, 15.543], [0.39, 7.229, 21.808], [9.098, 5.548, 19.238], [7.382, 3.415, 23.326], [7.418, 4.375, 19.453], [7.453, 6.958, 19.604], [8.977, 9.392, 17.634], [3.814, 6.963, 19.761], [9.133, 4.565, 22.903], [1.275, 0.614, 15.125], [5.548, 5.364, 19.158], [2.129, 0.569, 21.318], [9.133, 0.291, 19.22], [3.85, 9.687, 19.615], [7.385, 2.982, 17.844], [2.132, 4.564, 22.904], [2.296, 0.53, 19.171], [5.634, 3.097, 21.508], [0.305, 8.194, 17.895], [3.883, 5.856, 23.27], [0.38, 1.979, 21.801], [3.897, 8.664, 23.33], [7.261, 8.254, 18.078], [0.288, 6.996, 19.631], [5.636, 4.566, 22.898], [7.39, 8.665, 23.328], [5.641, 8.349, 21.507], [3.918, 8.292, 18.233], [0.366, 4.441, 19.511], [9.134, 5.825, 21.323], [2.164, 5.648, 19.2], [9.272, 1.653, 17.727], [9.144, 9.817, 22.899], [9.144, 8.347, 21.515], [2.862, 4.827, 14.856], [6.034, 4.368, 17.355], [0.582, 8.578, 15.92], [0.395, 8.662, 23.336], [3.42, 2.146, 15.236], [2.307, 9.358, 15.392], [0.274, 3.073, 18.075], [7.386, 1.981, 21.797], [5.643, 9.814, 22.898], [7.356, 9.727, 19.506], [5.601, 9.424, 17.702], [5.638, 0.572, 21.316], [7.382, 5.857, 23.275], [7.39, 7.232, 21.803], [3.887, 0.605, 23.272], [2.132, 3.093, 21.518], [9.139, 0.572, 21.312], [2.127, 5.821, 21.32], [0.467, 1.76, 19.663], [7.744, 2.352, 15.728], [5.412, 6.908, 17.836], [5.888, 1.519, 17.457], [0.384, 5.854, 23.28], [2.142, 9.814, 22.904], [7.38, 1.738, 19.585], [9.133, 3.099, 21.51], [2.742, 9.802, 17.294], [5.594, 0.963, 15.556], [9.134, 4.243, 17.488], [8.931, 6.119, 15.705], [3.715, 3.393, 13.657], [5.223, 5.847, 15.629], [2.176, 7.227, 17.815], [5.684, 2.824, 14.377], [4.329, 10.154, 14.765], [3.353, 7.671, 14.838], [1.742, 6.387, 13.112], [9.361, 0.338, 15.601], [8.049, 6.691, 12.321], [9.222, 6.837, 17.578], [0.321, 5.625, 15.079], [7.628, 4.818, 14.556], [7.171, 9.968, 15.02], [4.379, 8.637, 13.474]]}, "run_times": ["melt and quench of 2 cells with the learned potential PET-MAD, 64 runs (162 atoms): 1,805 to 4,701 s each on 4 vCPUs (AMD EPYC, Intel Xeon).", "r²SCAN relaxation, 128 runs (162 atoms): 118 to 1,779 s each on 16 vCPUs (AMD EPYC, Intel Xeon).", "HSE06 single point, 4 runs (162 atoms): 430 to 992 s each on 16 vCPUs (AMD EPYC, Intel Xeon)."]}